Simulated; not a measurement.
{"formula": "AgCrTeO6", "space_group": "Cc", "property": "band gap and magnetic moments under pressure", "method": {"name": "r²SCAN, from cells of slightly less and more volume with the shape and atoms relaxed, at 0 K", "program": "dft", "known_error": "In our tests of r²SCAN on nine mostly stiff crystals without moments, the gap's dE/d ln V was on average 1.0 eV from the measured one and its dE/dP 7 meV per GPa, though a soft crystal's error per GPa can be many times that, and those tests say nothing of a magnet's slopes."}, "notes": ["The slopes leave out spin–orbit coupling, which can change them.", "The remaining notes are on the crystal's structure and ground state.", "r²SCAN can choose the wrong magnetic order, or give one to a crystal that really has none."], "caution": "The crystal's structure or ground state is in some doubt; see the notes after the results.", "structure": {"cell": {"a": 5.096, "b": 8.84, "c": 9.589, "beta": 93.42}, "sites": [["Ag", "4a", 0, 0.0018, 0], ["Cr", "4a", 0.0032, 0.3528, 0.2467], ["Te", "4a", 0.002, 0.3062, 0.7463], ["O", "4a", 0.1439, 0.4751, 0.8529], ["O", "4a", 0.1941, 0.1589, 0.8593], ["O", "4a", 0.1941, 0.2186, 0.354], ["O", "4a", 0.3037, 0.3389, 0.1313], ["O", "4a", 0.3068, 0.2781, 0.6369], ["O", "4a", 0.362, 0.0254, 0.1374]], "relaxed_in": "r²SCAN", "starting_structure": "a calculated one from the Open Quantum Materials Database"}, "values": {"gap_slope_with_pressure_meV_per_GPa": 15.4, "gap_slope_with_log_volume_eV": -1.39, "least_direct_gap_slope_with_log_volume_eV": -1.08, "log_moment_slope_with_log_volume": -0.26, "hydrostatic_bulk_modulus_GPa": 90.3}, "ground_state": {"method": "r²SCAN", "program": "dft", "energy_above_hull_meV_per_atom": 59, "band_gap_eV": 0.31, "band_gap_with_spin_orbit_eV": 0.31, "magnetic_order": "antiferromagnetic"}, "notes_on_the_results": {"notes": ["With 1% less and more volume (steps of 0.01 in ln V), and the shape and atoms relaxed, in the same magnetic order, the pressure changes by +0.94 and −0.87 GPa, which is a bulk modulus of 90.3 GPa. Each 1% of volume changes a by 0.12%, b by 0.17% and c by 0.72%, and the angles too.", "The r²SCAN gap changes by +13 meV when squeezed and by −14 meV when stretched, so dE/d ln V is −1.39 eV and dE/dP is 15.4 meV per GPa.", "The least direct gap changes by +10 meV when squeezed and by −12 meV when stretched, so its dE/d ln V is −1.08 eV and its dE/dP is 12.0 meV per GPa.", "The integral of the spin density's size, which is 0.33 μB per atom, changes by +0.24% when squeezed and by −0.27% when stretched, so d ln m/d ln V is −0.26.", "The remaining notes are on the crystal's structure and ground state.", "The crystal's relaxation began in space group P-31c with 18 atoms in the primitive cell, and didn't keep that symmetry.", "Without a U, the gap in r²SCAN of a compound with moments on an open d shell can be several times too narrow."]}, "run_times": {"this_property": ["r²SCAN relaxation in a fixed cell, 7 runs (18 atoms, 180 k-points, spin-polarised): from 58 s (1 step) to 3.6 min (6 steps) on 16 vCPUs (AMD EPYC), summing to 16 min.", "r²SCAN single point with band energies, 3 runs (18 atoms, 180 k-points, bands at 96 k-points, spin-polarised): 66 to 90 s each on 16 vCPUs (AMD EPYC), summing to 3.8 min.", "Together these used 5.3 vCPU-hours."]}}